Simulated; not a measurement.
{"formula": "Pb2Nb2O3(SeO3)4", "space_group": "C2/c", "property": "relaxed structure and ground state", "method": {"name": "PBEsol", "program": "dft", "in_general": "The crystal is relaxed with density functional theory in a plane-wave PAW code, using PBEsol, a GGA functional, with spin. DFT starts from a learned potential's guess (PET-MAD or PET-OMat) where that lies near the starting structure, and from the starting structure too where the guess goes far. A few collinear magnetic orders are tried wherever a moment survives, and the relaxation keeps the starting symmetry unless such an order lowers it. All this is at 0 K, for perfectly ordered crystals, without zero-point energy, spin–orbit coupling, a Hubbard U or long-range dispersion forces.", "caveats": ["Spin–orbit coupling, which is left out, may narrow this gap. In our tests on 186 insulators with lead, pooled over methods from PBE and r²SCAN to hybrids and G₀W₀, it took 0.3 eV off the gap in the median, and up to 1.4."]}, "values": {"volume_Å3_per_atom": 15.55, "density_g_per_cm3": 5.37, "formation_energy_eV_per_atom": -1.513, "band_gap_eV": 2.64, "least_direct_gap_eV": 2.64, "magnetic_order": "none"}, "structure": {"cell": {"a": 26.669, "b": 7.023, "c": 7.656, "beta": 94.04}, "sites": [["Pb", "8f", 0.2041, 0.1126, 0.3103], ["Nb", "8f", 0.0712, 0.4922, 0.2401], ["Se", "8f", 0.0803, 0.0722, 0.5149], ["Se", "8f", 0.1883, 0.3915, 0.9391], ["O", "4e", 0, 0.4958, 0.25], ["O", "8f", 0.0745, 0.2276, 0.6912], ["O", "8f", 0.0755, 0.2219, 0.3336], ["O", "8f", 0.076, 0.4284, 0.0124], ["O", "8f", 0.1416, 0.0197, 0.5305], ["O", "8f", 0.1487, 0.4948, 0.2824], ["O", "8f", 0.2177, 0.2331, 0.8139], ["O", "8f", 0.2336, 0.4346, 0.4524]], "relaxed_in": "PBEsol", "starting_structure": "a measured one from the Crystallography Open Database", "before_relaxation": {"space_group": "C2/c", "cell": {"a": 26.493, "b": 7.001, "c": 7.686, "beta": 94.5}, "sites": [["Pb", "8f", 0.2024, 0.1119, 0.3125], ["Nb", "8f", 0.071, 0.4913, 0.2371], ["Se", "8f", 0.0787, 0.0733, 0.5139], ["Se", "8f", 0.1888, 0.391, 0.938], ["O", "4e", 0, 0.4969, 0.25], ["O", "8f", 0.074, 0.2281, 0.6875], ["O", "8f", 0.0751, 0.2215, 0.3364], ["O", "8f", 0.0747, 0.4265, 0.0152], ["O", "8f", 0.1396, 0.0171, 0.532], ["O", "8f", 0.1481, 0.4935, 0.2856], ["O", "8f", 0.2171, 0.2339, 0.8131], ["O", "8f", 0.2345, 0.4374, 0.4517]]}}, "measured": ["Measured at an unlisted temperature: a = 26.493 Å, b = 7.001 Å, c = 7.686 Å and β = 94.50° (Li et al., Inorganic Chemistry, 2010; COD 4315915). The relaxed volume is 0.7% larger. In the measured cell, the relaxed fractional coordinates put every atom within 0.06 Å of its measured place."], "notes_on_the_results": {"notes": ["Relaxed Pb₂Nb₂O₃(SeO₃)₄: space group C2/c, 46 atoms in the primitive cell, 15.55 Å³ per atom, 5.37 g/cm³", "Neighbours: Pb has 7 O at 2.40 to 2.97 Å [1 more O at 3.06 Å]. Nb has 6 O at 1.81 to 2.15 Å [NbO₆ octahedron, uneven bonds, angles 82 to 100°]. Se1 and Se2 have 3 O at 1.67 to 1.75 Å [SeO₃ trigonal pyramid]. O1 has 2 Nb at 1.90 Å (178° apart). O2, O3 and O6 have 1 Se at 1.74 to 1.75 Å and 1 Nb at 2.01 to 2.07 Å (Se–O–Nb 132 to 148°). O4 has 2 Nb at 1.81 and 2.15 Å (150° apart). O5 and O7 have 1 Se at 1.67 to 1.70 Å and 2 Pb at 2.45 to 2.78 Å. O8 has 1 Se at 1.72 Å and 3 Pb (1 at 2.40, 1 at 2.61 and 1 at 2.97 Å). The shortest Nb–Nb distance is 3.81 Å.", "Formation energy: −1.513 eV per atom, from fcc Pb (space group Fm-3m), bcc Nb (space group Im-3m), trigonal Se (space group P3_121) and O₂ molecules.", "Magnetism: no moments survive from a start with parallel spins.", "Band gap (PBEsol): 2.64 eV, direct, at a point near k = (0.5, 0.43, 0). The valence bands are as high at a point near k = (0.3, 0.4, −0.17), to within 0.01 eV. Spin–orbit coupling, which is left out, may narrow this gap. In our tests on 186 insulators with lead, pooled over methods from PBE and r²SCAN to hybrids and G₀W₀, it took 0.3 eV off the gap in the median, and up to 1.4. Here k is in the reciprocal axes of the conventional cell."]}, "run_times": {"this_calculation": ["The learned potential PET-MAD, first guess at the structure, which DFT may not use (46 atoms): 17 s on 4 vCPUs (AMD EPYC).", "PBEsol single point, 2 runs (46 atoms): 16 s (15 k-points, spin-polarised) and 16 s (64 k-points) on 16 vCPUs.", "PBEsol relaxation (46 atoms, 15 k-points, 8 steps): 2.1 min on 16 vCPUs (Intel Xeon).", "PBEsol single point with band energies, 3 runs (46 atoms, 15 k-points): from 21 s (bands at 46 k-points) to 44 s (bands at 30 k-points) on 16 vCPUs, summing to 90 s.", "Together these used 68 vCPU-minutes."]}}